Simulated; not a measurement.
{"formula": "MgZr2In", "space_group": "I4/mmm", "property": "Bader charges", "method": {"name": "r²SCAN, with Bader's analysis of the density", "program": "our DFT code", "known_error": "In our tests on over 100 crystals, our DFT code's and VASP's mean charges of an element differed by 0.01 e in the median, and by about 0.3 e at most, in perchlorates, where our DFT code's match a calculation with all the electrons."}, "notes": ["A Bader charge is not an oxidation state: in a salt it's usually smaller, and in an alloy it also counts how the atoms share the space.", "Our own script averages the atoms' charges, and gives any maximum of the density on a bond between two like atoms of a non-metal or metalloid to those atoms.", "Electrons between the atoms, as in an electride, count as an atom's unless the density has a maximum there."], "caution": "Some of these results are doubtful; see the notes after them.", "structure": {"cell": {"a": 4.424, "c": 8.936}, "sites": [["Mg", "2a", 0, 0, 0], ["Zr", "4d", 0, 0.5, 0.25], ["In", "2b", 0, 0, 0.5]], "relaxed_in": "r²SCAN", "starting_structure": "a calculated one from the Alexandria database"}, "values": {"mean_charges_e": {"Mg": null, "Zr": 0.26, "In": -1.78}, "mean_basin_volumes_Å3": {"Mg": 6.8, "Zr": 23.2, "In": 33.0}, "electrons_outside_the_atoms_per_formula_unit": null}, "ground_state": {"method": "r²SCAN", "program": "our DFT code", "energy_above_hull_meV_per_atom": 43, "magnetic_order": "antiferromagnetic"}, "notes_on_the_results": {"notes": ["The density has maxima away from the nuclei, whose 0.17 electrons per formula unit belong to no atom.", "Some are so faint that a small change of the density could remove them. Mg has +1.43 e with them and about +1.26 without, so its charge is not settled.", "The remaining notes are on the crystal's structure and ground state.", "DFT often gives a metal weak moments that the real one lacks, so this one's may not be real."]}, "run_times": {"this_property": ["Our DFT code, r²SCAN single point with Bader charges (8 atoms, 1,600 k-points, spin-polarised): 52 s on 16 vCPUs (AMD EPYC)."]}}